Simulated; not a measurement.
{"property": "migration barrier of a dopant or an impurity", "host": "GaP", "host_structure": "zinc-blende", "guest": "Ta", "defect": "interstitial Ta", "charge": 2, "unpaired_electrons": 3, "choice_of_charge": "A rough first look in r²SCAN tried the charges +4, +3, +2, +1 and 0. This one was taken as the lowest of those over part of the gap. It needn't be the stable one at a given Fermi level.", "definition": "The highest point of the lowest path that was found on which the guest can travel without end in at least one direction, counted from the defect's lowest form (a form is a relaxed local minimum), at a fixed charge and spin. As for diffusion in equilibrium, the path needn't pass through that form, though a guest that starts there has to get out of it first. The guest may take a host atom's site while that atom stays beside it (within 3.3 Å for the lowest form, unless the path has a lower one, and about 4.7 Å on the way, or 0.3 Å more in the larger cell). It leaves out the energy to form the defect, and any trapping at others.", "method": "Plane-wave PAW DFT in our DFT code, on the host's r²SCAN lattice, with the supercell fixed and all atoms free. Forms were relaxed from many starts and joined by climbing-image elastic bands, in r²SCAN at 420 eV, in 64 sites with 2×2×2 k-points. The search then went on from its low forms and hops in 216 sites with one mean-value k-point. In all it took 166 relaxations and 98 bands in r²SCAN. r²SCAN's barrier is from single points on the deciding structures, at 520 eV with 2×2×2 k-points. HSE06's adds to each of those the change from r²SCAN to HSE06 in the 64-site cell, where both relaxed the forms and the bands. HSE06 had no search of its own. The number of unpaired electrons was held, and a path on which it changes could be lower. A charged cell has a uniform background, and no correction, which would nearly cancel in a barrier. There is no zero-point, thermal, spin–orbit or added dispersion term.", "known_errors": "Against measured barriers of interstitials, r²SCAN missed 13 in covalent semiconductors, mostly silicon, by 0.11 eV on average (at worst 0.75 too low); 5 of H, Li and He in TiO₂, SnO₂ and In₂O₃ by 0.42 eV on average (at worst 1.15 too low); and 10 loosely measured ones, most in nitrides, by 0.43 eV on average (at worst 1.15 too low). HSE06 did about as well. None was of a halogen or in HfO₂, ZrO₂ or Al₂O₃, and a measured barrier can include trapping or be along a harder direction. The search can miss a lower form or path. A second one, with other random starts and twice the effort, moved 3 of 97 barriers by over 0.1 eV. VASP, on the same structures, came within 0.02 eV of 18 r²SCAN barriers of closed-shell defects in hosts with a gap, on average, and 0.11 at worst.", "doubts": ["Some of these results are doubtful; see the notes after them."], "migration_barrier_eV": {"r2SCAN": 2.1, "HSE06": 2.25}, "r2SCAN_barrier_is_for_travel": "in all three dimensions", "directions": {"about": "These are r²SCAN's as relaxed, and those by extent count from form A. Directions and planes are in the conventional cell, and stand for their equivalents, which together may span more dimensions than one path does. All but the lowest had a lighter search, and so are upper bounds.", "r2SCAN_barriers_by_extent_of_travel_eV": {"in all three dimensions": 2.09}}, "path": {"about": "Structures and energies here are r²SCAN's as relaxed, before the final single points, and energies count from form A. A letter stands for all of a form's copies by symmetry, and a hop may be taken either way. Up to five of the lowest forms are listed, with those on the path. Other atoms than those named may lie well off their sites.", "forms": {"A": {"r2SCAN_energy_eV": 0.0, "is": "Ta between the sites. Nearest to the guest are 4 Ga at 2.61 to 2.62 Å and 6 P at 2.72 Å."}, "B": {"r2SCAN_energy_eV": 0.7, "is": "Ta between the sites. Nearest to the guest are 4 P at 2.42 to 2.43 Å and 6 Ga at 2.88 Å."}, "C": {"r2SCAN_energy_eV": 1.36, "is": "Ta on a site of Ga, with a displaced Ga atom 2.6 Å from it. Nearest to the guest are 4 P at 2.45 Å and 1 Ga at 2.58 Å."}, "D": {"r2SCAN_energy_eV": 1.4, "is": "Ta on a site of Ga, with a displaced Ga atom 2.8 Å from it. Nearest to the guest are 4 P at 2.41 to 2.47 Å and 1 Ga at 2.79 Å."}}, "hops": [{"hop": 1, "between": ["A", "B"], "largest_moves": "Ta by 2.4 Å", "r2SCAN_energies_along_it_eV": [0.0, 0.73, 2.09, 1.6, 0.95, 0.7], "is_the_highest": true, "its_moments_or_occupations_change_on_the_way": true}], "a_sequence_of_hops_that_repeats": [1, 1], "at_the_highest_saddle": "Nearest to the guest are 3 P at 2.41 to 2.44 Å and 3 Ga at 2.57 to 2.66 Å."}, "other_spins_with_energies_over_this_lowest_form": [{"unpaired_electrons": 1, "lowest_form_eV": {"r2SCAN": 0.3, "HSE06": 0.34}, "top_of_its_path_eV": {"r2SCAN": 1.89, "HSE06": 2.06}}], "r2SCAN_as_relaxed_by_sites_in_the_supercell_eV": {"64": 2.15, "216": 2.1, "64, for the larger cell's form and saddle": 2.15}, "structures": {"about": "The cells are the host's r²SCAN ones. The atoms are those within 4.5 Å of the guest, in Å from it, as r²SCAN relaxed them. The saddle needn't lie beside the lowest form.", "space_group": "F-43m (216)", "conventional_cell_ang": [[5.451, 0.0, 0.0], [0.0, 5.451, 0.0], [0.0, 0.0, 5.451]], "supercell_ang": [[0.0, -16.353, 0.0], [-16.353, 0.0, 0.0], [0.0, 0.0, -16.353]], "lowest_form": ["Ta 0.00 0.00 0.00", "Ga -1.51 -1.51 -1.51", "Ga 1.51 -1.51 1.51", "Ga -1.51 1.51 1.51", "Ga 1.51 1.51 -1.51", "P 0.00 -2.72 0.00", "P 0.00 0.00 2.72", "P 2.72 0.00 0.00", "P -2.72 0.00 0.00", "P 0.00 0.00 -2.72", "P 0.00 2.72 0.00"], "highest_saddle": ["Ta 0.00 0.00 0.00", "P 0.72 2.26 0.45", "P -2.26 -0.73 0.44", "P 0.62 -0.62 -2.28", "Ga -0.78 0.78 2.32", "Ga 2.33 0.89 -0.92", "Ga -0.88 -2.34 -0.91", "Ga 1.94 -1.95 1.86", "P 3.39 -0.62 0.52", "P 0.62 -3.41 0.53", "P 0.66 -0.67 3.39", "P -2.11 2.11 -2.22", "Ga -0.77 3.54 -0.91", "Ga -3.54 0.76 -0.91", "Ga -0.78 0.78 -3.63"]}, "notes_on_the_results": {"doubts": ["If the spin changes on the way, to 1 unpaired electrons, the barrier in r²SCAN could be as low as 1.89 eV. The crossing between the spins wasn't calculated.", "If the spin changes on the way, to 1 unpaired electrons, the barrier in HSE06 could be as low as 2.06 eV. The crossing between the spins wasn't calculated."]}, "warnings_in_any_run_including_those_set_aside": {"cutoff_below_recommended": "The cutoff of 420 eV is below the recommended 500 eV.", "changed_orbitals": "An atom's p, d or f electrons moved to other orbitals or atoms between two SCF runs.", "changed_spin": "The magnetic moment of an atom or the cell changed by 0.1 Bohr magnetons between two SCF runs.", "neb_electronic_states": "The barrier may be based on energies from two different electronic states.", "neb_end_point": "The first end point has a residual force of 0.0886 eV/Å, so the barrier from this end point is underestimated."}, "run_times": ["a first look at one charge, with several r²SCAN relaxations side by side, in our DFT code (65 atoms): 2,876 s on 16 vCPUs (Intel Xeon).", "a stretch of the search, which is many r²SCAN relaxations and elastic bands, in our DFT code, 15 runs (65 atoms): 3,738 to 7,748 s each on 16 vCPUs (AMD EPYC).", "r²SCAN single point, in our DFT code, 6 runs (65 atoms): 40 to 127 s each on 16 vCPUs (AMD EPYC).", "a stretch of the search, which is many r²SCAN relaxations and elastic bands, in our DFT code, 4 runs (217 atoms): 1,704 to 7,737 s each on 32 vCPUs (AMD EPYC).", "r²SCAN single point, at the higher cutoff and on the finer mesh, in our DFT code, 5 runs (217 atoms): 433 to 1,336 s each on 16 vCPUs (AMD EPYC, Intel Xeon).", "r²SCAN single point, at the higher cutoff and on the finer mesh, in our DFT code, 4 runs (217 atoms): 391 to 1,094 s each on 32 vCPUs (AMD EPYC).", "relaxations in r²SCAN and then in HSE06, in our DFT code, 2 runs (65 atoms): 418 to 894 s each on 16 vCPUs (AMD EPYC).", "elastic bands in r²SCAN and then in HSE06, with their ends' relaxations, in our DFT code, 3 runs (65 atoms): 1,471 to 2,624 s each on 16 vCPUs (AMD EPYC).", "elastic bands in r²SCAN and then in HSE06, with their ends' relaxations, in our DFT code, 6 runs (65 atoms): 1,004 to 4,754 s each on 32 vCPUs (AMD EPYC, Intel Xeon).", "HSE06 single point, in our DFT code, 2 runs (65 atoms): 254 to 397 s each on 16 vCPUs (AMD EPYC)."]}